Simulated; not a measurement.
{"formula": "Ba6Ag2Zn", "space_group": "Fmmm", "property": "plasma frequency and Fermi velocity", "method": {"name": "r²SCAN+rVV10", "program": "The DFT code and BoltzTraP2 26.3.1", "known_error": "In our tests on 28 metals, its plasma frequencies missed the measured ones by 13% in the median and were mostly too high, most of all in the magnets Fe and FeSn, at 1.7 and 2.6 times the measured."}, "notes": ["BoltzTraP2 interpolated the bands from 790 irreducible k-points. The sums over the Fermi surface are at 300 K, without spin–orbit coupling. The plasma frequency is Drude's, unscreened. All electrons are taken to have one mean free path λ, which isn't calculated. Correlations that make electrons heavier are left out."], "values": {"plasma_frequency_eV": 3.0, "rms_fermi_velocity_1e5_m_per_s": 3.96, "resistivity_times_mean_free_path_1e-16_ohm_m2": 22.7, "lowest_plasma_frequency_eV": 2.81, "highest_plasma_frequency_eV": 3.29, "resistivity_times_mean_free_path_along_best_axis_1e-16_ohm_m2": 18.6, "resistivity_times_mean_free_path_along_worst_axis_1e-16_ohm_m2": 25.7}, "structure": {"cell": {"a": 5.793, "b": 15.142, "c": 17.406}, "sites": [["Ba", "8h", 0, 0.3737, 0], ["Ba", "16m", 0, 0.1263, 0.1664], ["Ag", "8i", 0, 0, 0.3351], ["Zn", "4a", 0, 0, 0]], "relaxed_in": "r²SCAN+rVV10", "starting_structure": "a calculated one from the Alexandria database"}, "ground_state": {"method": "r²SCAN+rVV10", "program": "dft", "energy_above_hull_meV_per_atom": 3, "magnetic_order": "none"}, "notes_on_the_results": {"notes": ["The plasma frequency is 3.29 eV along a, 2.89 along b and 2.81 along c, with a root mean square of 3.00. On their own k-mesh, these sums have 0.93 states per eV and atom at the Fermi level.", "The resistivity times λ is 18.6 × 10⁻¹⁶ Ω m² along a, 25.1 along b and 25.7 along c, with a harmonic mean of 22.7."]}, "run_times": {"this_property": ["r²SCAN+rVV10 single point with band energies, 7 runs (9 atoms, 160 k-points): from 10 s (bands at 44 k-points) to 33 s (bands at 790 k-points) on 16 vCPUs (AMD EPYC), summing to 2.5 min.", "BoltzTraP2, band interpolation and Boltzmann transport, 4 runs (9 atoms): from 2 s (7 bands, 44 irreducible k-points) to 5 s (8 bands, 790 irreducible k-points) on 4 vCPUs (AMD EPYC), summing to 13 s.", "Together these used 41 vCPU-minutes."]}}